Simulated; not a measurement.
{"material": "amorphous SiO₂/largely crystalline HfO₂ with an oxide layer of 75% Ti and 25% Ho", "family": "dipole layers between amorphous silica and largely crystalline hafnia", "design": {"dopant": "Ho", "codopant": "Ti", "share": 75}, "added_cations_1e14_per_cm2": {"Ho": 1.81, "Ti": 5.44}, "method": "Learned potentials made this structure. NEP89 quenched the two films, and PET-MAD relaxed them, and then, with every mass set to 25 u, melted the middle of the stack at 5000 K, held it at 3200 K for 4.5 ps, cooled it to 1400 K in 9 ps and then to 100 K, and relaxed it. r²SCAN in our DFT code at 500 eV (PAW, Γ point, dipole correction) then relaxed it for up to 12 steps, towards 0.12 eV/Å. Atoms tagged 0 stayed where the potentials put them, and those tagged 2 moved as one body. The undoped stacks' and crystalline oxides' values were calculated beforehand in our DFT code, with the same PAW files. A threshold shift is the vacuum step of a blank, which is the same stack with a layer of HfO₂, less this stack's. The learned potential is poor for open 4f shells, so it melted Y in place of Ho, and only the DFT relaxation tells the two apart. There Ho is trivalent, with its 4f electrons held in the core, so their levels are left out of the gap.", "check_against_measurements": "This method missed its check: for six elements, differences between mean shifts were 0.32 V off, where 0.25 was allowed and predicting no change gives 0.44. That supports a large change's direction, and not its size. The other quantities are unchecked. No measured shift was compared for Ho. Measured with Ti alone, in other stacks: about +0.25 V for 1 nm of its oxide (Maeng et al., Applied Physics Letters 96, 082905, 2010).", "limits": "There is no silicon channel, gate metal or fixed charge, and the layer was put at the interface by hand. The potentials have no explicit long-range electrostatics. PET-MAD's energies favour large dipoles more than r²SCAN's do, so it probably exaggerates differences between layers. The slab's free faces can set its gap. The melt's height is fixed by an assumed volume for each oxide, which the added thickness mostly repeats.", "note": "This is one small glass. Its step scatters from glass to glass by 0.6 to 1.2 V, depending on the layer, so only the mean of many is a prediction. A state's shares are as our DFT code divides it among the atoms, and another division would give other shares.", "caution": "Some of these results are doubtful; see the notes after them.", "zero_of_the_shifts": "The blank only adds HfO₂ to HfO₂, which should shift nothing, yet its vacuum step lies 0.26 ± 0.05 V from that of the stack with no layer, for an unknown cause. So the zero of these shifts is unsure by about that much, and those from the blank were mostly more negative than the measured ones. This layer's mean shift is negative from the blank and positive from the stack with no layer, so the calculation doesn't show which way it moves a threshold.", "threshold_shift_of_all_cells_V": {"mean": -0.212, "standard_error": 0.063, "cells": 127, "mean_from_the_stack_with_no_layer": 0.057}, "r2SCAN": {"vacuum_step_hafnia_less_silica_eV": -0.929, "slab_gap_eV": 2.19, "highest_filled_state_shares": {"O": 0.95, "Si": 0.0, "Hf": 0.04, "Ho": 0.0, "Ti": 0.0}, "lowest_empty_state_shares": {"O": 0.2, "Si": 0.01, "Hf": 0.0, "Ho": 0.0, "Ti": 0.78}, "threshold_shift_V": -1.015, "largest_force_left_eV_per_angstrom": 0.208, "dopants": {"Ho": {"effective_coordination_number": 5.38, "oxygen_bond_angstrom": 2.217, "share_of_its_oxygens_on_Si": 0.27, "share_of_its_oxygens_on_Hf": 0.82}, "Ti": {"effective_coordination_number": 4.79, "oxygen_bond_angstrom": 1.903, "share_of_its_oxygens_on_Si": 0.46, "share_of_its_oxygens_on_Hf": 0.64}}, "Si_O_Si_bridges": 39, "oxygens_on_one_Si": 18, "O_O_bonds": 0}, "structure_from_the_learned_potentials": {"cell_angstrom": [10.5, 10.5, 29.0], "elements": "O O O O O Si Si O Si Si Si Si O O O O O O Si O O O Si O Si Si O Si Si O O O O O O Si O O O O Si O O O O Si Si Si O O O Si Si Si O O O O O O O Si O O O Si O O Si Si O O Hf Hf O Hf Hf O Hf O O O O O Hf O O O O Hf O O Hf Hf Hf Hf Hf O Hf O O Hf Hf O O O O O O O O Hf O O Hf O Hf O O O O O Hf O O Hf O O O O O Hf O O O O Hf O Hf O O O Hf O O O O O O Ho O O O O Ti O Ti O O Ti Ti O Ti O Ti O Ho", "tags": "11100010101011010011110001001100010111001110101101010011110111000111000021212112221112111112212111112221211122222222222121111112212221112112122211111111111111111111111", "positions_angstrom": [[7.532, 0.602, 9.957], [1.019, 8.172, 9.354], [6.263, 5.368, 15.343], [3.056, 2.138, 5.35], [9.836, 2.84, 7.643], [6.588, 8.017, 8.6], [2.467, 7.136, 14.784], [6.633, 6.939, 7.396], [2.631, 8.238, 9.314], [5.746, 5.693, 6.908], [5.402, 3.083, 11.522], [9.728, 3.36, 6.089], [9.404, 9.294, 10.389], [2.335, 8.213, 16.048], [7.892, 8.933, 8.445], [1.586, 2.46, 11.941], [4.562, 0.267, 6.518], [6.863, 2.815, 7.583], [6.702, 8.001, 11.837], [1.873, 4.802, 10.619], [5.74, 1.529, 11.932], [6.544, 7.591, 10.218], [1.737, 2.535, 6.184], [1.404, 1.349, 7.26], [3.181, 6.99, 6.763], [0.346, 5.213, 10.155], [0.522, 5.616, 8.592], [4.098, 9.515, 7.384], [10.495, 8.129, 10.615], [2.683, 8.015, 13.465], [2.936, 9.624, 8.536], [5.341, 8.984, 8.274], [10.031, 4.957, 6.214], [9.11, 5.878, 14.102], [1.696, 6.51, 6.362], [2.352, 3.951, 11.915], [0.762, 8.598, 11.944], [0.1, 0.871, 12.944], [3.284, 7.019, 8.398], [5.412, 4.876, 8.269], [1.707, 1.165, 13.044], [0.18, 1.579, 9.875], [6.458, 4.061, 12.175], [1.871, 3.975, 6.953], [3.898, 3.569, 11.953], [6.883, 3.196, 5.988], [8.636, 7.479, 14.005], [6.651, 2.073, 16.681], [3.531, 8.483, 6.262], [8.336, 1.451, 12.193], [0.426, 2.668, 5.228], [2.333, 8.86, 12.163], [5.512, 3.273, 8.383], [0.095, 1.511, 8.216], [9.632, 3.305, 13.639], [9.957, 3.948, 10.759], [8.212, 7.67, 12.439], [10.151, 6.54, 10.791], [6.562, 4.777, 5.859], [2.566, 10.45, 12.419], [6.643, 9.64, 11.938], [8.592, 10.1, 9.235], [9.449, 0.382, 8.118], [4.343, 6.039, 6.183], [8.344, 2.953, 5.381], [7.036, 0.643, 11.522], [5.455, 2.932, 9.918], [2.155, 1.656, 14.47], [0.892, 5.282, 7.054], [4.426, 1.811, 6.141], [4.299, 2.592, 7.564], [5.72, 2.302, 5.293], [7.516, 1.832, 23.342], [0.624, 2.857, 19.695], [2.263, 0.689, 23.761], [0.705, 8.086, 19.612], [4.016, 1.839, 23.341], [3.729, 6.186, 14.904], [9.356, 0.372, 18.338], [2.26, 5.942, 23.769], [0.513, 3.092, 21.762], [9.263, 8.382, 23.71], [5.828, 9.29, 20.162], [7.534, 2.472, 15.291], [2.856, 0.523, 18.859], [5.768, 0.688, 23.764], [7.753, 1.807, 17.908], [3.977, 9.18, 18.255], [2.311, 1.857, 20.232], [7.7, 3.165, 19.604], [2.606, 2.926, 17.8], [0.511, 5.618, 21.954], [4.011, 7.092, 23.339], [1.486, 1.978, 16.377], [9.264, 9.75, 22.232], [10.444, 7.776, 16.435], [7.545, 8.35, 19.56], [5.855, 3.898, 20.134], [5.936, 5.412, 17.483], [6.123, 6.885, 19.209], [9.261, 5.94, 23.772], [0.513, 1.835, 23.342], [5.765, 9.753, 22.236], [4.577, 1.415, 19.106], [5.763, 5.944, 23.768], [2.082, 9.6, 20.096], [5.044, 9.1, 15.157], [5.748, 3.317, 17.105], [7.516, 0.367, 21.944], [5.763, 3.131, 23.716], [9.264, 3.127, 23.724], [2.262, 9.756, 22.232], [2.26, 8.384, 23.705], [0.512, 8.344, 21.752], [7.514, 7.089, 23.341], [0.512, 0.37, 21.946], [9.263, 4.499, 22.249], [7.523, 3.09, 21.763], [5.76, 8.385, 23.711], [5.703, 7.273, 12.892], [4.014, 8.344, 21.753], [2.166, 4.354, 20.076], [3.973, 3.216, 19.592], [9.234, 7.048, 19.677], [5.947, 0.619, 16.455], [9.063, 1.329, 14.386], [2.816, 0.366, 16.726], [7.518, 8.339, 21.754], [4.012, 5.617, 21.956], [10.109, 1.121, 16.032], [4.017, 0.37, 21.948], [5.763, 4.505, 22.246], [2.265, 3.13, 23.716], [9.26, 4.337, 20.178], [0.757, 1.221, 18.286], [7.329, 7.81, 14.952], [0.511, 7.091, 23.338], [2.505, 7.088, 19.576], [4.364, 7.824, 19.698], [9.262, 0.684, 23.762], [9.194, 9.646, 20.012], [7.515, 5.616, 21.955], [2.26, 4.503, 22.245], [4.015, 3.092, 21.759], [7.842, 10.343, 14.77], [8.949, 6.595, 16.922], [0.63, 6.674, 18.05], [0.141, 4.17, 18.168], [0.141, 9.177, 17.882], [2.156, 5.172, 17.905], [0.917, 3.839, 15.704], [9.8, 8.399, 14.638], [4.23, 5.072, 18.41], [1.695, 4.73, 13.162], [5.492, 6.976, 14.846], [3.154, 8.325, 10.857], [6.821, 9.524, 15.95], [7.732, 4.722, 18.233], [5.338, 7.258, 16.739], [0.289, 4.712, 14.317], [3.774, 9.331, 16.458], [7.791, 9.38, 17.681], [10.061, 2.246, 11.447], [1.049, 6.401, 15.138], [9.422, 5.595, 18.457], [9.304, 1.794, 19.808], [7.52, 4.294, 13.946]]}, "structure_after_r2SCAN": {"cell_angstrom": [10.5, 10.5, 29.0], "elements": "O O O O O Si Si O Si Si Si Si O O O O O O Si O O O Si O Si Si O Si Si O O O O O O Si O O O O Si O O O O Si Si Si O O O Si Si Si O O O O O O O Si O O O Si O O Si Si O O Hf Hf O Hf Hf O Hf O O O O O Hf O O O O Hf O O Hf Hf Hf Hf Hf O Hf O O Hf Hf O O O O O O O O Hf O O Hf O Hf O O O O O Hf O O Hf O O O O O Hf O O O O Hf O Hf O O O Hf O O O O O O Ho O O O O Ti O Ti O O Ti Ti O Ti O Ti O Ho", "tags": "11100010101011010011110001001100010111001110101101010011110111000111000021212112221112111112212111112221211122222222222121111112212221112112122211111111111111111111111", "positions_angstrom": [[7.61, 0.583, 9.982], [1.064, 8.16, 9.343], [6.721, 5.477, 15.247], [3.056, 2.138, 5.35], [9.836, 2.84, 7.643], [6.588, 8.017, 8.6], [2.818, 7.253, 14.699], [6.633, 6.939, 7.396], [2.662, 8.237, 9.29], [5.746, 5.693, 6.908], [5.64, 3.106, 11.481], [9.728, 3.36, 6.089], [9.488, 9.259, 10.368], [2.591, 8.589, 15.656], [7.892, 8.933, 8.445], [1.902, 2.463, 11.752], [4.562, 0.267, 6.518], [6.863, 2.815, 7.583], [6.915, 8.024, 11.81], [2.085, 4.804, 10.496], [5.983, 1.587, 11.999], [6.604, 7.61, 10.224], [1.737, 2.535, 6.184], [1.404, 1.349, 7.26], [3.181, 6.99, 6.763], [0.523, 5.219, 10.152], [0.522, 5.616, 8.592], [4.098, 9.515, 7.384], [10.613, 8.139, 10.654], [3.049, 7.818, 13.223], [2.936, 9.624, 8.536], [5.341, 8.984, 8.274], [10.031, 4.957, 6.214], [9.402, 5.953, 13.974], [1.696, 6.51, 6.362], [2.617, 3.971, 11.784], [0.965, 8.695, 11.905], [0.437, 0.962, 12.912], [3.284, 7.019, 8.398], [5.412, 4.876, 8.269], [2.047, 1.236, 12.912], [0.259, 1.574, 9.854], [6.747, 4.103, 12.007], [1.871, 3.975, 6.953], [4.172, 3.664, 11.928], [6.883, 3.196, 5.988], [9.004, 7.564, 13.825], [7.147, 2.203, 16.624], [3.531, 8.483, 6.262], [8.599, 1.428, 12.165], [0.426, 2.668, 5.228], [2.554, 8.844, 12.102], [5.512, 3.273, 8.383], [0.095, 1.511, 8.216], [9.884, 3.394, 13.326], [10.139, 3.961, 10.693], [8.473, 7.69, 12.282], [10.412, 6.53, 10.902], [6.562, 4.777, 5.859], [2.851, 10.412, 12.438], [6.835, 9.651, 12.0], [8.641, 10.07, 9.241], [9.449, 0.382, 8.118], [4.343, 6.039, 6.183], [8.344, 2.953, 5.381], [7.244, 0.653, 11.572], [5.529, 2.851, 9.896], [2.599, 1.868, 14.244], [0.892, 5.282, 7.054], [4.426, 1.811, 6.141], [4.299, 2.592, 7.564], [5.72, 2.302, 5.293], [8.348, 2.035, 23.003], [1.436, 3.133, 19.384], [3.095, 0.892, 23.422], [1.468, 8.341, 19.301], [4.847, 2.042, 23.002], [4.097, 6.474, 15.278], [10.108, 0.61, 18.016], [3.092, 6.145, 23.43], [1.344, 3.295, 21.424], [10.095, 8.585, 23.371], [6.599, 9.374, 19.741], [7.95, 2.65, 15.201], [3.626, 0.725, 18.575], [6.6, 0.891, 23.425], [8.34, 1.893, 17.737], [4.562, 9.307, 17.851], [3.156, 2.161, 19.844], [8.501, 3.316, 19.309], [3.393, 3.366, 17.294], [1.342, 5.82, 21.615], [4.843, 7.295, 23.0], [2.099, 2.314, 16.172], [10.096, 9.953, 21.893], [10.882, 8.038, 16.22], [8.396, 8.504, 19.278], [6.681, 4.15, 19.785], [6.837, 5.606, 17.39], [7.128, 6.941, 19.054], [10.093, 6.143, 23.433], [1.344, 2.038, 23.003], [6.596, 9.956, 21.897], [5.356, 1.607, 18.775], [6.595, 6.147, 23.429], [2.822, 9.861, 19.786], [5.497, 9.194, 15.002], [6.328, 3.494, 17.154], [8.347, 0.57, 21.605], [6.594, 3.334, 23.377], [10.096, 3.33, 23.385], [3.094, 9.959, 21.894], [3.092, 8.586, 23.366], [1.344, 8.546, 21.413], [8.346, 7.292, 23.002], [1.344, 0.573, 21.607], [10.094, 4.702, 21.91], [8.354, 3.293, 21.424], [6.591, 8.588, 23.372], [6.017, 7.246, 12.924], [4.846, 8.547, 21.414], [3.009, 4.602, 19.734], [4.814, 3.463, 19.19], [10.105, 7.223, 19.505], [6.448, 0.761, 16.325], [9.506, 1.497, 14.377], [3.459, 0.711, 16.447], [8.35, 8.542, 21.415], [4.844, 5.82, 21.617], [10.618, 1.215, 15.959], [4.848, 0.573, 21.609], [6.595, 4.708, 21.907], [3.097, 3.333, 23.377], [10.078, 4.542, 19.849], [1.564, 1.505, 18.008], [7.755, 7.954, 14.79], [1.343, 7.294, 22.999], [3.261, 7.348, 19.209], [5.229, 7.872, 19.228], [10.094, 0.886, 23.423], [10.012, 9.839, 19.712], [8.347, 5.819, 21.616], [3.092, 4.706, 21.906], [4.847, 3.295, 21.42], [8.334, 10.47, 14.685], [9.415, 6.915, 16.907], [1.305, 6.94, 17.698], [1.019, 4.454, 17.87], [0.844, 9.436, 17.6], [2.987, 5.571, 17.682], [0.905, 3.802, 15.423], [10.219, 8.457, 14.366], [5.055, 5.582, 18.302], [2.014, 4.762, 13.046], [5.959, 7.12, 14.869], [3.309, 8.33, 10.765], [7.321, 9.654, 15.879], [8.64, 4.725, 17.848], [6.236, 7.507, 16.74], [0.559, 4.853, 14.121], [4.142, 9.589, 16.117], [8.536, 9.582, 17.394], [10.242, 2.292, 11.457], [1.425, 6.471, 15.009], [10.219, 5.792, 18.256], [10.123, 2.027, 19.47], [7.837, 4.364, 13.754]]}, "notes_on_the_results": {"known_limit": "Where our DFT code holds a lanthanide's 4f shell in the core, it uses pslibrary's PAW files with an added f projector. That projector was set by agreement with VASP, so a repeat in VASP isn't wholly independent. "}, "run_times": ["melt and quench of 2 cells with the learned potential PET-MAD, 64 runs (167 atoms): 1,998 to 6,622 s each on 4 vCPUs (AMD EPYC, Intel Xeon).", "r²SCAN relaxation in our DFT code, 128 runs (167 atoms): 124 to 1,223 s each on 16 vCPUs (AMD EPYC, Intel Xeon).", "HSE06 single point in our DFT code, 4 runs (167 atoms): 518 to 1,206 s each on 16 vCPUs (AMD EPYC, Intel Xeon)."]}